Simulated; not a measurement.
{"formula": "In2Te3", "space_group": "I4_1md", "property": "surface energy and band edges", "of": {"face": "(1 0 1)", "terminations": ["Te, with Te at 0.69 Å and Te at 1.69 Å beneath it as cut", "In, with 3 Te at 1.73 Å beneath it as cut"]}, "method": {"name": "r²SCAN+rVV10 on a slab", "program": "dft"}, "notes": ["The cut breaks 3.3 In–Te (2.75 to 2.80 Å) bonds per nm², for the two new faces together.", "The slab's two sides differ, so its energy and stress are their means, and any pair of numbers is in the order of the terminations.", "The slab is bare and stoichiometric. A learned potential (PET-OMat) chose its cut.", "The values leave out spin–orbit coupling.", "The remaining notes are on the crystal's structure and ground state.", "The gap in r²SCAN+rVV10 is typically 20 to 30% too narrow, by our tests.", "With spin–orbit coupling a gap in r²SCAN+rVV10 is usually too narrow, so it needn't be nearer the real one than the gap without."], "caution": "Some of these results are doubtful; see the notes after them.", "structure": {"cell": {"a": 8.071, "c": 12.424}, "sites": [["In", "8b", 0, 0.2342, 0], ["Te", "4a", 0, 0, 0.6119], ["Te", "8b", 0, 0.2385, 0.2251]], "relaxed_in": "r²SCAN+rVV10", "starting_structure": "a calculated one from the Alexandria database", "slab": {"atoms": 30, "thickness_A": 20.3, "surface_cell": {"a": 8.07, "b": 8.44, "gamma": 118.6}}}, "values": {"mean_surface_energy_J_per_m2": null, "ionisation_energy_eV": null, "electron_affinity_eV": null}, "ground_state": {"method": "r²SCAN+rVV10", "program": "dft", "energy_above_hull_meV_per_atom": 39, "magnetic_order": "none"}, "notes_on_the_results": {"notes": ["As cut, the slab has an electric field inside, from a polar cut or from charge that passes between its sides, and it wasn't relaxed. Another termination of this face needn't have one. Such a field tilts a slab's levels, and makes its energy depend on its thickness. So its figures are unreliable, and none is given as a value.", "The remaining notes are on the crystal's structure and ground state.", "The crystal lies 39 meV per atom above another structure of this formula, one from our own calculations in space group Cc."], "on_the_method": {"known_error": "None applies, since it gives no value."}}, "run_times": {"this_property": ["The learned potential PET-OMat, first guess at the structure, which DFT may not use (10 atoms): 11 s on 4 vCPUs (AMD EPYC).", "The learned potential PET-OMat, screening and relaxations of candidate slabs, 3 runs (at most 128 atoms): from 73 s (1 face) to 7.0 min (12 faces) on 16 vCPUs (AMD EPYC), summing to 9.8 min.", "r²SCAN+rVV10 single point, 20 runs: from 15 s (20 atoms, 24 k-points) to 13 min (120 atoms, 16 k-points, cell with vacuum) on 16 vCPUs (AMD EPYC), summing to 54 min.", "r²SCAN+rVV10 single point, 3 runs (10 atoms): from 18 s (45 k-points) to 23 s (42 k-points) on 4 vCPUs (AMD EPYC), summing to 60 s.", "r²SCAN+rVV10 relaxation in a fixed cell, 6 runs (cell with vacuum): from 57 s (40 atoms, 4 k-points, 9 steps) to 8.8 min (60 atoms, 6 k-points, 21 steps) on 16 vCPUs (AMD EPYC), summing to 22 min.", "r²SCAN+rVV10 single point with band energies, 2 runs (cell with vacuum): 88 s (40 atoms, 9 k-points, bands at 20 k-points) and 5.9 min (60 atoms, 28 k-points, bands at 17 k-points) on 16 vCPUs (AMD EPYC).", "r²SCAN+rVV10 single point with band energies, 2 runs (10 atoms, bands at 1 k-point): 10 s (16 k-points) and 15 s (75 k-points) on 4 vCPUs (AMD EPYC).", "HSE06 single point with band energies (10 atoms, 75 k-points, bands at 1 k-point): 29 s on 16 vCPUs (AMD EPYC).", "Together these used 25 vCPU-hours.", "These runs were for 5 cuts of its faces together."]}}